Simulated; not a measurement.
{"formula": "Zn4B2S6O25", "space_group": "P-3", "property": "electric field gradients and quadrupole couplings", "method": {"name": "r²SCAN", "program": "dft", "known_error": "In our tests on 74 crystals, 83 quadrupole couplings of various elements lay typically 10% from the measured ones, and within 25% four times in five, though small ones can be far off."}, "notes": ["The gradients are for atoms at rest. Vzz is the tensor's principal value of largest size. A coupling is the size of eQVzz/h, for the isotope's tabulated quadrupole moment Q (Stone, IAEA, INDC(NDS)-0833, 2021). A site's number counts its element's sites in the structure's order.", "The remaining notes are on the crystal's structure and ground state.", "The gap in r²SCAN is typically 20 to 30% too narrow, by our tests."], "structure": {"cell": {"a": 8.004, "c": 7.501}, "sites": [["Zn", "2d", "1/3", "2/3", 0.0418], ["Zn", "2d", "1/3", "2/3", 0.4501], ["B", "2c", 0, 0, 0.1797], ["S", "6g", 0.0402, 0.3514, 0.7479], ["O", "1a", 0, 0, 0], ["O", "6g", 0.0596, 0.8664, 0.2613], ["O", "6g", 0.1187, 0.6035, 0.2466], ["O", "6g", 0.1571, 0.4187, 0.9096], ["O", "6g", 0.1524, 0.4268, 0.5854]], "relaxed_in": "r²SCAN", "starting_structure": "a calculated one from the Open Quantum Materials Database"}, "values": {"sites": {"Zn1": {"Vzz_1e21_V_per_m2": -0.023, "asymmetry": 0.0, "isotope": "67Zn", "quadrupole_coupling_size_MHz": 0.067, "highest_NQR_line_MHz": 0.02}, "Zn2": {"Vzz_1e21_V_per_m2": -0.35, "asymmetry": 0.0, "isotope": "67Zn", "quadrupole_coupling_size_MHz": 1.03, "highest_NQR_line_MHz": 0.309}, "B": {"Vzz_1e21_V_per_m2": -0.91, "asymmetry": 0.0, "Vzz_axis": "along c (towards a neighbouring O)", "isotope": "11B", "quadrupole_coupling_size_MHz": 0.896, "highest_NQR_line_MHz": 0.448}, "S": {"Vzz_1e21_V_per_m2": 2.29, "asymmetry": 0.51, "isotope": "33S", "quadrupole_coupling_size_MHz": 3.84, "highest_NQR_line_MHz": 2.0}, "O1": {"Vzz_1e21_V_per_m2": 13.6, "asymmetry": 0.0, "isotope": "17O", "quadrupole_coupling_size_MHz": 8.4, "highest_NQR_line_MHz": 2.52}, "O2": {"Vzz_1e21_V_per_m2": 16.2, "asymmetry": 0.44, "isotope": "17O", "quadrupole_coupling_size_MHz": 10.1, "highest_NQR_line_MHz": 2.91}, "O3": {"Vzz_1e21_V_per_m2": 14.1, "asymmetry": 0.27, "isotope": "17O", "quadrupole_coupling_size_MHz": 8.71, "highest_NQR_line_MHz": 2.58}, "O4": {"Vzz_1e21_V_per_m2": 14.4, "asymmetry": 0.18, "isotope": "17O", "quadrupole_coupling_size_MHz": 8.89, "highest_NQR_line_MHz": 2.65}, "O5": {"Vzz_1e21_V_per_m2": 14.5, "asymmetry": 0.1, "isotope": "17O", "quadrupole_coupling_size_MHz": 8.96, "highest_NQR_line_MHz": 2.68}}}, "ground_state": {"method": "r²SCAN", "program": "dft", "energy_above_hull_meV_per_atom": 0, "magnetic_order": "none"}, "notes_on_the_results": {"notes": ["By Löwdin's projections, B's p orbital along the axis of Vzz holds 0.59 electrons, and the two across it 0.56 each on average. These counts move charge from anions to cations, so they compare only between sites with like neighbours, and to about 0.03 electron. In our tests an imbalance of under 0.2 electron followed the gradient poorly."]}, "run_times": {"this_property": ["r²SCAN single point with electric field gradients (37 atoms, 5×5×5 k-mesh): 11 s on 16 vCPUs (AMD EPYC).", "r²SCAN single point (37 atoms, 5×5×5 k-mesh): 19 s on 16 vCPUs (AMD EPYC).", "Together these used 8.0 vCPU-minutes."]}}